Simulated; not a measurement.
{"title": "A matched pair for the selective deposition of Mo: MoF₆, with hexyne as the inhibitor, on Mo(110) and on Si₃N₄", "precursor": "MoF₆ [molybdenum hexafluoride]", "inhibitor": "hexyne [3-hexyne]", "co-reactant": "H₂ [hydrogen]", "series": ["Selective deposition: each precursor, after hexyne [3-hexyne], on two surfaces. The first is bare Mo(110), and the second is amorphous Si₃N₄ with 4.3 NH₂ and 4.3 NH per nm²", "Selective deposition: MoF₆ [molybdenum hexafluoride], after each inhibitor, on two surfaces. The first is bare Mo(110), and the second is amorphous Si₃N₄ with 4.3 NH₂ and 4.3 NH per nm²"], "method": "Plane-wave PAW DFT, on periodic slabs. Learned potentials quenched any glass and proposed the poses and paths, and r²SCAN+rVV10 refined the lowest, so it gives the structures, bond lengths and charges. The other functionals' energies are single points on those structures, with hybrids only where the slab has a gap. A lower pose or path may exist, and only a few sorts of first reaction were searched. On a layer those were up to three sorts at what is left of the surface, and one attack on the inhibitor.", "known_errors": "Such calculations failed our test of whether they predict a measured selectivity. A kinetic rule, which we fixed beforehand, turned their energies into a call of growth on one surface, on the other, or with no selectivity. It was right for 22 of 50 published cases (44%), where always saying “no selectivity” is right for 25. Of the 25 selective cases it got 6 and had 3 backwards, and it called 9 of the other 25 selective. Where all the functionals agreed it was right for 19 of 38. On 24 further cases it got 11, as does that same guess. This tests the slabs, the energies and that rule together, and says nothing of any one energy's accuracy. The simpler comparisons of rates that are given here weren't tested themselves, and neither they nor the methods' agreement should be read as a forecast of whether or where a film grows. Each surface is one small, ideal patch, which is taken to stay as it is. A rate is that of the most reactive site that was found, however scarce, so a face with few such sites can seem as reactive as one with many. Steps, grain boundaries, dirt, later reactions, the precursor's decomposition in the gas and the growth of nuclei are left out, so a ratio of first steps' rates isn't a film's selectivity. This method's transition states missed our check against measurements: r²SCAN+rVV10 put 18 of 19, mostly of small molecules on silicon and metals, lower against the gas than experiments do, and was off by 0.38 eV on average (76% of their mean size, or 3.7 decades in a rate at 250 °C), and rev-vdW-DF2 by 0.30 eV (59%). A second check judged r²SCAN+rVV10's mean errors by pass marks that we fixed beforehand. Its measurements are mostly of small molecules, and its desorptions mostly of weakly bound ones, near 200 K. The 55 free-energy barriers to desorption from metals were 22% off, mostly too high, which passes, but is no better than guessing one value for all (rev-vdW-DF2 was 30% off, mostly too low, and misses). Without Au and Ag r²SCAN+rVV10's error is 32%, which would miss. The 31 on bare oxides and graphite were 18% off, which passes (rev-vdW-DF2 was 29% off, and misses). The 20 prefactors of desorption were 1.5 decades off, mostly too high, which only just passes, but is no better than guessing one value for all. The 16 free-energy barriers to a first reaction on metals were 26% off, mostly too low, which misses (rev-vdW-DF2 was 26% off, mostly too low, and misses). The 14 free-energy barriers to a layer's decomposition on metals were 51% off, mostly too high, which misses, and is no better than guessing one value for all (rev-vdW-DF2 was 50% off, and misses). The worst was four times too high, in a perfect layer that left its fragments no free site, and 3 more layers gave no value. The 10 chances that a precursor reacts at a collision were 4.2 decades off, too high in 8, which misses, and is no better than guessing one value for all (rev-vdW-DF2 was 4.0 decades off, too high in 8, and misses). About half of those references are our estimates from the dose that saturates a face, whereas the calculation is for its best site. The 12 chances that H₂ or CH₄ reacts at a collision with a metal were 1.6 decades off, too high in 12, which passes (rev-vdW-DF2 was 1.0 decades off, too high in 10, and passes). The 43 full layers' densities were 27% off, which misses. On metals the outcome was right for 42 of 43 molecules that react on heating, and 18 of 27 that leave whole, which misses. Another 5 of its slowest cases hadn't ended. No rate was checked for a precursor of Mo, Ru or Hf, on a native oxide, or for any precursor on a layer. The Si₃N₄ slab isn't in its lowest form. The values here count from the slab as it was prepared, unless they say otherwise.", "definitions": "Energies are electronic ones, in eV, with no zero-point term. A binding energy, a top and a reaction energy count from the surface and the molecule apart, and are negative where they lie lower. A reaction's top is its highest saddle, or what stands in for one, and its products may lie higher still. Its barrier is that top above the whole molecule's bound state, as it's given. No barrier was searched between that state and the gas or a path's start, so the desorption barrier is taken as the binding's size. A reaction's values are those of the site where its path was followed, and its product may lie lower at another. A table of the fastest reaction's rates takes each method's own fastest at each temperature. But on a layer each reaction's way in from the gas was followed too, and gives the top where it's the harder step. A layer's loss counts from the intact layer, with any co-reactant apart. It's that of one of the better-held molecules, so a weaker one may go sooner, and the last ones later. A method that has no value for it is given r²SCAN+rVV10's in the fates. Those and the uptakes are a freshly dosed layer's, before any co-reactant. A star marks what is bound to the surface, and ·H a molecule or ligand that has taken up a hydrogen.", "rates": {"about": "Rates are by transition-state theory, from each named method's energies on r²SCAN+rVV10's structures, with a value for each temperature. The spread is the range of the methods' logarithms. rev-vdW-DF2 and optB88-vdW are close kin, so their agreement shows little. Gases are ideal, with their translation, rigid rotation, symmetry number and spin. Calculated vibrations are r²SCAN+rVV10's harmonic ones, of the whole molecule and of the surface's light atoms that it engages. A small imaginary one counts as real, and any under 50 cm⁻¹ is raised to that. Vibrations from the clean face are r²SCAN+rVV10's harmonic ones for the same sort of state without the inhibitor, so they leave out any entropy that crowding takes. Estimated vibrations come from a rule of ours, which turns a gas's rigid motions into soft vibrations and is fitted to calculated ones, so their prefactors are only typical ones. On 919 calculated states, most of them outside that fit, it misses the free energy's thermal part by 12% on average (about 13-fold in a rate at 280 °C), and by far more with bulky ligands, so it's shifted to match a like calculated state where there is one. Every site is taken to cover 0.2 nm², to match the calculated one, to ignore its neighbours and to trap each molecule that strikes it while it's empty. Desorption follows from that by detailed balance. “At once” marks a constant over kT/h, about 10¹³ s⁻¹, where this theory fails and no spread is given. A reaction's rate is how fast an unreacted site is converted for good, if that were its only reaction. A product can fall back until its by-product leaves, or until a further step uses it up, which is assumed to take a second. Only the time that a site spends unreacted is counted, unless a reaction's note says otherwise, so a rate can exceed that step's. A reaction with no barrier, whose product lies below the bound molecule, is taken straight from the gas, with no wait as that molecule, so its rate is an upper limit. A layer's group that leaves as a molecule counts as lost only once it's in the gas. An H atom that splits off an arriving molecule on a metal is assumed not to return. The rate includes the wait for a molecule, so it can't exceed the collisions, and methods that all reach that limit may still differ on the barrier. Tunnelling, other conformers and a weakly bound molecule's free gliding are left out, so the spread isn't the whole error. These are single steps on an ideal face, and not rates of growth.", "celsius": [250, 400, 550], "pressures_Pa": {"precursor": 10, "inhibitor": 100, "co-reactant": 100}}, "surfaces": {"Mo(110)": {"is": "bare Mo(110)", "work_function_eV": {"r²SCAN+rVV10": 4.74}}, "Si₃N₄": {"is": "amorphous Si₃N₄ with 4.3 NH₂ and 4.3 NH per nm²", "note": "This is one patch of 1.2 nm² of one glass, whose sites differ from each other and from other patches'. Its top has tetrahedra that share an edge, which may be unusually reactive.", "slab's_band_edges_from_the_vacuum_eV": {"r²SCAN+rVV10": {"highest_filled": -4.53, "lowest_empty": -0.76}, "HSE06-D3(BJ)": {"highest_filled": -5.15, "lowest_empty": -0.75}}}}, "precursor_on_the_clean_surfaces": {"Mo(110)": {"cell": "1.12 nm², 64 atoms before the gas, 3×3 k-points and 570 eV", "whole_molecule": {"held_by": "4 bonds between its F and the face's Mo and 2 bonds between its Mo and the face's Mo", "shortest_distances_Å": {"its F to the face's Mo": 2.07, "its Mo to the face's Mo": 3.21}, "its_most_stretched_bond": "Mo–F, by 13%", "bader_charge_of_the_bound_molecule_e": -1.64, "binding_energy_eV": {"r²SCAN+rVV10": -3.39, "rev-vdW-DF2": -2.59, "optB88-vdW": -2.79, "spread": "0.80 eV (24%)"}, "vibrations": "calculated", "desorption": {"log10_prefactor_per_second_at_400_C": 15.7, "log10_rate_constant_per_second": {"r²SCAN+rVV10": [-15.9, -8.8, -4.3], "rev-vdW-DF2": [-8.1, -2.8, 0.6], "optB88-vdW": [-10.0, -4.3, -0.7], "spread": [7.8, 6.0, 4.9]}}}, "fastest_reaction_by_r²SCAN+rVV10_at_400_C": {"equation": "MoF₆ → MoF₄* + F* + F*", "doubts": ["Some of these results are doubtful; see the notes after them."], "sort": "a reaction in which its Mo–F bond parts", "bader_charge_of_the_gas's_atoms_at_its_end_e": -3.02, "reaction_energy_eV": {"r²SCAN+rVV10": -6.16, "rev-vdW-DF2": -5.26, "optB88-vdW": -5.4, "spread": "0.90 eV (15%)"}, "vibrations": "calculated", "notes_on_the_results": {"doubts": ["No barrier was found on the path to its product, so its rate is an upper limit.", "Its reaction energy is that of a lower form of the product, to which no way was calculated."]}}, "other_reactions": [{"equation": "MoF₆ → MoF₄* + F* + F*, in which further bonds part too", "doubts": ["Some of these results are doubtful; see the notes after them."], "r²SCAN+rVV10": {"reaction_energy_eV": -6.08}, "notes_on_the_results": {"doubts": ["Bonds other than its own changed too, and the energies include that.", "Its reaction energy is that of a lower form of the product, to which no way was calculated."]}}]}, "Si₃N₄": {"cell": "1.16 nm², 105 atoms before the gas, 1×1 k-points and 570 eV", "whole_molecule": {"held_by": "1 bond between its Mo and the face's N and 4 hydrogen bonds between its F and the face's H", "shortest_distances_Å": {"its Mo to the face's N": 2.32, "its F to the face's H": 2.12}, "bader_charge_of_the_bound_molecule_e": -0.38, "binding_energy_eV": {"r²SCAN+rVV10": -1.23, "rev-vdW-DF2": -0.95, "optB88-vdW": -1.14, "HSE06-D3(BJ)": -1.15, "spread": "0.28 eV (23%)"}, "vibrations": "calculated", "desorption": {"log10_prefactor_per_second_at_400_C": 17.3, "log10_rate_constant_per_second": {"r²SCAN+rVV10": [7.0, 9.3, 10.8], "rev-vdW-DF2": [9.7, 11.4, 12.5], "optB88-vdW": [7.9, 10.0, 11.3], "HSE06-D3(BJ)": [7.8, 9.9, 11.3], "spread": [2.7, 2.1, 1.7]}}}, "fastest_reaction_by_r²SCAN+rVV10_at_400_C": {"equation": "N–H* + MoF₆ → N–MoF₅* + HF", "doubts": ["Some of these results are doubtful; see the notes after them."], "sort": "exchange of its F with the face's N–H", "lengths_at_its_top_Å": {"N–H, parting": 1.43, "Mo–F, parting": 1.9, "Mo–N, forming": 2.2}, "reaction_energy_with_the_by_product_in_the_gas_eV": {"r²SCAN+rVV10": -0.37, "rev-vdW-DF2": -0.33, "optB88-vdW": -0.47, "HSE06-D3(BJ)": -0.64, "spread": "0.31 eV (84%)"}, "desorption_barrier_of_the_by_product_eV": {"r²SCAN+rVV10": 0.44, "rev-vdW-DF2": 0.39, "optB88-vdW": 0.44, "HSE06-D3(BJ)": 0.35, "spread": "0.09 eV (20%)"}, "vibrations": "calculated", "log10_prefactor_per_second_at_400_C": 12.1, "notes_on_the_results": {"doubts": ["Another proposed path, which might be lower, came to nothing in DFT."]}}, "other_reactions": [{"equation": "MoF₆ → MoF₅* + F*, opening one of the face's Si–N bonds", "r²SCAN+rVV10": {"reaction_energy_eV": -1.85}, "notes_on_the_results": {"doubts": ["At 400 °C its product mostly falls back."]}}]}}, "inhibitor_on_the_clean_surfaces": {"Mo(110)": {"cell": "1.12 nm², 64 atoms before the gas, 3×3 k-points and 510 eV", "whole_molecule": {"held_by": "6 bonds between its C and the face's Mo", "shortest_distances_Å": {"its C to the face's Mo": 2.14}, "its_most_stretched_bond": "C–C, by 17%", "bader_charge_of_the_bound_molecule_e": -1.14, "binding_energy_eV": {"r²SCAN+rVV10": -4.51, "rev-vdW-DF2": -4.14, "optB88-vdW": -4.0, "spread": "0.51 eV (11%)"}, "vibrations": "calculated", "desorption": {"log10_prefactor_per_second_at_400_C": 18.6, "log10_rate_constant_per_second": {"r²SCAN+rVV10": [-24.5, -14.9, -8.8], "rev-vdW-DF2": [-20.9, -12.1, -6.5], "optB88-vdW": [-19.6, -11.0, -5.7], "spread": [4.9, 3.9, 3.1]}}}, "fastest_reaction_by_r²SCAN+rVV10_at_400_C": {"equation": "hexyne → C₆H₉* + H*, by C–H scission", "doubts": ["Some of these results are doubtful; see the notes after them."], "sort": "scission of one of its C–H bonds", "lengths_at_its_top_Å": {"C–H, parting": 1.64}, "bader_charge_of_the_gas's_atoms_at_its_end_e": -1.77, "reaction_energy_eV": {"r²SCAN+rVV10": -4.54, "rev-vdW-DF2": -4.16, "optB88-vdW": -4.0, "spread": "0.54 eV (12%)"}, "vibrations": "calculated", "log10_prefactor_per_second_at_400_C": 13.3, "notes_on_the_results": {"doubts": ["By r²SCAN+rVV10 at 400 °C its H could return within a second, so its rate holds only if that H is carried off.", "Its reaction energy is that of a lower form of the product, to which no way was calculated."]}}}, "Si₃N₄": {"cell": "1.16 nm², 105 atoms before the gas, 1×1 k-points and 510 eV", "whole_molecule": {"held_by": "no bond or hydrogen bond, going by distances", "shortest_distances_Å": {"its C to the face's H": 2.4}, "bader_charge_of_the_bound_molecule_e": 0.0, "binding_energy_eV": {"r²SCAN+rVV10": -0.74, "rev-vdW-DF2": -0.69, "optB88-vdW": -0.89, "HSE06-D3(BJ)": -0.83, "ωB97M-V": -0.82, "spread": "0.20 eV (27%)"}, "vibrations": "calculated", "desorption": {"log10_prefactor_per_second_at_400_C": 16.6, "log10_rate_constant_per_second": {"r²SCAN+rVV10": [10.7, 12.1, 12.9], "rev-vdW-DF2": [11.2, 12.5, 13.2], "optB88-vdW": [9.3, 11.0, 12.0], "HSE06-D3(BJ)": [9.9, 11.5, 12.4], "ωB97M-V": [10.0, 11.5, 12.4], "spread": [1.9, 1.5, 1.2]}}}, "fastest_reaction_by_r²SCAN+rVV10_at_400_C": {"equation": "N–H* + hexyne → N–(hexyne·H)*", "doubts": ["Some of these results are doubtful; see the notes after them."], "sort": "addition of the face's N–H across its C≡C bond", "lengths_at_its_top_Å": {"N–H, parting": 1.05, "H–C, forming": 1.93, "C–N, forming": 1.87}, "bader_charge_of_the_gas's_atoms_at_its_end_e": 0.39, "reaction_energy_eV": {"r²SCAN+rVV10": -1.73, "rev-vdW-DF2": -1.67, "optB88-vdW": -1.76, "HSE06-D3(BJ)": -1.84, "ωB97M-V": -1.67, "spread": "0.17 eV (10%)"}, "vibrations": "calculated", "log10_prefactor_per_second_at_400_C": 11.1, "notes_on_the_results": {"doubts": ["Its reaction energy is that of a lower form of the product, to which no way was calculated."]}}, "other_reactions": [{"equation": "hexyne → C₆H₁₀*, with new covalent bonds", "doubts": ["Some of these results are doubtful; see the notes after them."], "r²SCAN+rVV10": {"reaction_energy_eV": -1.77}, "notes_on_the_results": {"doubts": ["Bonds changed as its surface was relaxed, so that may differ from its description.", "Its reaction energy is that of a lower form of the product, to which no way was calculated."]}}]}}, "inhibitor_layers": {"Mo(110)": {"form": "a layer of C₆H₉ from hexyne, held by C–Mo bonds (hexyne → C₆H₉* + ½ H₂)", "molecules_in_the_cell": 5, "molecules_per_nm2": 3.3, "height_Å": 4.7, "bonds_to_the_face": {"C–Mo": {"for_each_molecule": 7.2, "mean_Å": 2.26}}, "share_of_the_face_hidden_from_above": 0.96, "widest_opening_from_above_Å": 0.9, "widest_opening_with_one_missing_Å": 2.6, "energy_of_adding_the_first_eV": {"r²SCAN+rVV10": -3.76, "rev-vdW-DF2": -3.53, "optB88-vdW": -3.39, "spread": "0.37 eV (10%)"}, "loss_by_H₂": {"equation": "C₆H₉* + H₂ → hexyne + H*", "doubts": ["Some of these results are doubtful; see the notes after them."], "note": "In r²SCAN+rVV10 its top is crossed far faster than this, and the rate is set by the escape of what leaves.", "reaction_energy_with_the_by_product_adsorbed_eV": {"r²SCAN+rVV10": -1.22, "rev-vdW-DF2": -1.0, "optB88-vdW": -1.0, "spread": "0.22 eV (18%)"}, "reaction_energy_with_the_by_product_in_the_gas_eV": {"r²SCAN+rVV10": 1.8, "rev-vdW-DF2": 1.67, "optB88-vdW": 1.59, "spread": "0.21 eV (12%)"}, "vibrations": "calculated", "log10_rate_per_molecule_per_second": {"r²SCAN+rVV10": [-10.0, -4.3, -1.7], "rev-vdW-DF2": [-7.2, -3.3, -0.9], "optB88-vdW": [-6.4, -2.7, -0.4], "spread": [3.6, 1.6, 1.3]}, "notes_on_the_results": {"doubts": ["One of its bonds parts where no saddle was located, so its saddle is that of another stage.", "Its saddle is very loose, or another motion's.", "The layer is crowded, in that its weakest molecule gains 1.1 eV less than a lone one in r²SCAN+rVV10. Any one molecule's loss can relieve that, so a fast loss may only thin the layer."]}}}, "Si₃N₄": {"no_layer": "No layer was built, since by r²SCAN+rVV10 the whole molecule leaves within a second even at 100 °C, and no reaction that was found would leave a lasting product within an hour at 1 kPa and up to 400 °C."}}, "precursor_on_a_full_layer": {"Mo(110)": {"cell": "1.54 nm², with 163 atoms in the slab and its layer, 2×2 k-points and a cutoff of 570 eV", "doubts": ["Some of these results are doubtful; see the notes after them."], "not_searched": ["No attack on the inhibitor was searched, since none of the usual sorts suits it and this precursor."], "whole_molecule": {"held_by": "the charge that it has traded with the surface, with no bond or hydrogen bond, going by distances", "shortest_distances_Å": {"its F to an inhibitor's H": 2.32}, "height_of_its_Mo_above_the_undisturbed_layer's_highest_heavy_atom_Å": 2.1, "bader_charge_of_the_bound_molecule_e": -0.78, "binding_energy_eV": {"r²SCAN+rVV10": -1.5, "rev-vdW-DF2": -1.21, "optB88-vdW": -1.42, "spread": "0.29 eV (19%)"}, "vibrations": "estimated", "desorption": {"log10_prefactor_per_second_at_400_C": 15.3, "log10_rate_constant_per_second": {"r²SCAN+rVV10": [2.2, 5.2, 7.0], "rev-vdW-DF2": [5.0, 7.4, 8.8], "optB88-vdW": [3.0, 5.8, 7.5], "spread": [2.8, 2.2, 1.8]}}}, "notes_on_the_results": {"doubts": ["The whole precursor binds more strongly once it has entered between the inhibitors, which is listed as a reaction.", "The bound precursor is partly or wholly an ion, with no bond to the face or the layer. Such ions repel, so this binding holds only for about one to a cell, and doesn't show that they would fill the sites. No hybrid checked that transfer of charge, which semilocal functionals tend to overstate."]}}}, "precursor_on_a_layer_with_one_molecule_missing": {"Mo(110)": {"cell": "1.54 nm², with 148 atoms in the slab and its layer, 2×2 k-points and a cutoff of 570 eV", "not_searched": ["No further reaction was searched, since in the learned potential the precursor reacts freely with the face itself."], "whole_molecule": {"held_by": "bonding of its F to the face's Mo", "shortest_distances_Å": {"its F to the face's Mo": 2.06}, "height_of_its_Mo_above_the_undisturbed_layer's_highest_heavy_atom_Å": -0.4, "bader_charge_of_the_bound_molecule_e": -1.68, "binding_energy_eV": {"r²SCAN+rVV10": -3.7, "rev-vdW-DF2": -2.66, "optB88-vdW": -3.06, "spread": "1.04 eV (28%)"}, "vibrations": "estimated", "desorption": {"log10_prefactor_per_second_at_400_C": 16.2, "log10_rate_constant_per_second": {"r²SCAN+rVV10": [-18.5, -10.7, -5.8], "rev-vdW-DF2": [-8.4, -2.9, 0.6], "optB88-vdW": [-12.3, -5.9, -1.9], "spread": [10.1, 7.8, 6.4]}}}, "fastest_reaction_by_r²SCAN+rVV10_at_400_C": {"equation": "MoF₆ → its products* (Mo–F parted)", "doubts": ["Some of these results are doubtful; see the notes after them."], "sort": "the reaction of a pose as DFT relaxed it", "reaction_energy_eV": {"r²SCAN+rVV10": -5.02, "rev-vdW-DF2": -4.08, "optB88-vdW": -4.33, "spread": "0.94 eV (19%)"}, "vibrations": "estimated", "notes_on_the_results": {"doubts": ["No barrier was found on the path to its product, so its rate is an upper limit.", "That nothing hinders its way from the gas is the learned potential's finding alone."]}}, "other_reactions": [{"equation": "MoF₆ → its products* (Mo–F parted)", "doubts": ["Some of these results are doubtful; see the notes after them."], "r²SCAN+rVV10": {"reaction_energy_eV": -5.02}, "notes_on_the_results": {"doubts": ["Its saddle wasn't followed down to the reactants and the products.", "Its product is a lower form that another search met, perhaps at another place, and no path to that form was searched.", "Its saddle comes from an annealed start. The first start gave only a constrained structure, which lay at about its product's level or under it. A lower saddle may exist."]}}]}}, "comparison": {"about": "These are calculated steps on ideal slabs, and no forecast of whether or where a film grows, even where the methods agree. A rule that we built on such steps called 22 of 50 published cases of selective deposition rightly (44%), where always saying “no selectivity” gets 25. What follows comes from the same states as the rates above. The precursor's uptake is how often an empty site gains it for at least a second. Where the bound molecule stays that long, every collision is assumed to count, less any that a calculated saddle before that state turns back. Otherwise it's the collisions times the chance of its likeliest reaction that leaves its central atom there. It has a range where a product can fall back or carry that atom off, or where the whole molecule, if it ignored its neighbours, would fill most sites but leaves within a second, as the further step that uses that state up takes a second or no time. Where r²SCAN+rVV10 has a by-product leave within that second, its calculated exit is the further step, and gives no range. By our own criterion the inhibitor stays where a lone molecule takes the layer's form within 100 s at 100 Pa, and then can't return to the gas within a second. A form that loses an H to a metal, or an acidic one to a bare metallic nitride's N or a metal's adsorbed O (whose hop to the metal is assumed), stays instead unless it's over 0.2 eV uphill in free energy, with that H adsorbed or gone as H₂ at 0.1 Pa, and always where we lack the H's energy. The layer is then taken to be complete, unless heat removes one of its molecules, or takes one over the top of a scission on a metal (other than a β hydrogen's), within a second, which may only thin it, and the precursor then has no rate. Nor has it where a form that wouldn't last crosses such a top, or loses one of two fragments other than H, sooner than it returns to the gas. Otherwise, where no form stays the surface is taken to be clean, though a few molecules may still break there, and where only another form does, whose layer wasn't calculated, the precursor has no rate. A layer is full by our own cut-off on what a further molecule gains, and a missing molecule's site is as it was before the inhibitor came. Further bonds, cross-links and reactions of a molecule's leftover ligands are left out, and only a few sorts of loss were searched. A form that has given off a by-product is assumed not to return, though on a hydroxylated oxide it might, by taking a neighbouring OH's proton.", "the_inhibitor's_fate": {"Mo(110)": {"note": "These leave out its decomposition, which has no calculated rate.", "r²SCAN+rVV10": ["stays unless it decomposes", "stays unless it decomposes", "stays unless it decomposes"], "rev-vdW-DF2": ["stays unless it decomposes", "stays unless it decomposes", "stays unless it decomposes"], "optB88-vdW": ["stays unless it decomposes", "stays unless it decomposes", "stays unless it decomposes"]}, "Si₃N₄": {"r²SCAN+rVV10": ["reacts too slowly to stay", "reacts too slowly to stay", "reacts too slowly to stay"], "rev-vdW-DF2": ["reacts too slowly to stay", "reacts too slowly to stay", "reacts too slowly to stay"], "optB88-vdW": ["reacts too slowly to stay", "reacts too slowly to stay", "reacts too slowly to stay"], "HSE06-D3(BJ)": ["reacts too slowly to stay", "reacts too slowly to stay", "reacts too slowly to stay"], "ωB97M-V": ["reacts too slowly to stay", "reacts too slowly to stay", "reacts too slowly to stay"]}}, "log10_of_the_precursor's_uptake_on_Mo(110)_over_that_on_Si₃N₄": {"without the inhibitor": {"r²SCAN+rVV10": [0.2, 1.0, 1.7], "rev-vdW-DF2": [2.2, 2.9, 3.3], "optB88-vdW": [0.5, 1.8, "1.4 to 2.4"], "spread": [2.0, 1.9, 1.9]}}, "at_400_C": {"the inhibitor": "By r²SCAN+rVV10, on Mo(110) the inhibitor stays unless it decomposes, and on Si₃N₄ it reacts too slowly to stay. On Mo(110) one more molecule would still lower the free energy, by about 0.5 eV, so a real layer may be denser, and may block better. On Mo(110) no rate is given for the layer's loss by heat. The film's own surface is like Mo(110), so in this model further doses of the inhibitor would fare on the film as they do there.", "without the inhibitor": "By r²SCAN+rVV10, on Mo(110) the precursor binds by 3.4 eV and stays, and is assumed to be taken up at every collision, which is an upper limit, as any barrier on its way in is left out. On Si₃N₄ the precursor is taken up by reacting (N–H* + MoF₆ → N–MoF₅* + HF), at about 10^3 s⁻¹. Its calculated uptake is at least tenfold faster on Mo(110) by all 3 methods. It's over 1 s⁻¹ on both by all 3 methods."}}, "run_times": {"about": "Measured hours of all the calculations that this pair draws on, most of which other records share. A card is a GPU.", "programs": ["dft", "dft", "PET-MAD-S 1.6.0", "dft-python", "simple-dftd3 1.7"], "r²SCAN+rVV10": {"core_hours": 1904.22, "card_hours": 0.27}, "rev-vdW-DF2": {"core_hours": 180.99}, "optB88-vdW": {"core_hours": 189.86}, "HSE06-D3(BJ)": {"core_hours": 1.9, "card_hours": 0.1}, "ωB97M-V": {"core_hours": 1.68, "card_hours": 0.08}, "searches, and other runs": {"core_hours": 375.41, "card_hours": 0.17}}}